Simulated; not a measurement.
{"formula": "Li2PbTcCl8", "space_group": "P-1", "property": "orbital make-up of the electronic states", "method": {"name": "r²SCAN+rVV10, with Löwdin's projections of the states", "program": "our DFT code", "known_error": "In our tests on 61 crystals, our DFT code and VASP agreed within 0.05 eV on a centre and 1 point on a share nine times in ten, but another choice of orbitals often changes a share by 10 to 60% of itself, and typically moves a centre by 0.1 eV, or by 0.3 for an early metal's d and 0.7 for a metal's p."}, "notes": ["Our DFT code projects the states on free atoms' orbitals, made orthogonal by Löwdin's method, and our own script averages over energy, so counts and shares are approximate.", "A shell's centre is the mean energy of the middle 80% of its filled states, over all its element's atoms, and its marks are the means around their 10% and 90% points. Its count includes its share of the bonds, so a formally empty shell has one too.", "Energies are from the valence-band top, and states are counted down to −12 eV, or −17 for Pb 6s, Pb 6p and Cl 3p. A shell may have gaps between its marks, so its centre is a mean and needn't be a level. Weight in a distant band can pull a mark far out, and the centre too.", "The shares of the highest filled and the lowest empty state are means over any states that are degenerate with them. Those within 0.3 eV can differ, since a flatter band nearby can outweigh that state.", "The rest of the states lies in shells that aren't named, such as most elements' outer s, or in no orbital, as between the atoms. Most metals' empty p shells aren't projected on, so their neighbours' counts and shares take in part of that weight.", "These states are calculated without spin–orbit coupling, which would split Pb 6p.", "The remaining notes are on the crystal's structure and ground state.", "Without a U, the gap in r²SCAN+rVV10 of a compound with moments on an open d shell can be several times too narrow.", "r²SCAN+rVV10 can choose the wrong magnetic order, or give one to a crystal that really has none."], "structure": {"cell": {"a": 6.202, "b": 6.342, "c": 8.082, "alpha": 68.14, "beta": 89.5, "gamma": 80.07}, "sites": [["Li", "2i", 0.4699, 0.3246, 0.1939], ["Pb", "1a", 0, 0, 0], ["Tc", "1b", 0, 0, 0.5], ["Cl", "2i", 0.0818, 0.2702, 0.218], ["Cl", "2i", 0.1422, 0.2128, 0.6439], ["Cl", "2i", 0.3457, 0.7706, 0.5236], ["Cl", "2i", 0.4261, 0.7278, 0.0691]], "relaxed_in": "r²SCAN+rVV10", "starting_structure": "a calculated one from the Alexandria database"}, "values": {"filled_shells": {"Pb 6s": {"electrons_per_atom": 2.0, "centre_eV": -6.17, "lower_mark_eV": -7.6, "upper_mark_eV": -0.6}, "Pb 6p": {"electrons_per_atom": 1.2, "centre_eV": null, "lower_mark_eV": null, "upper_mark_eV": -1.7}, "Tc 4d": {"electrons_per_atom": 5.1, "centre_eV": -2.99, "lower_mark_eV": -4.5, "upper_mark_eV": -0.3}, "Cl 3p": {"electrons_per_atom": 5.5, "centre_eV": -2.15, "lower_mark_eV": -4.1, "upper_mark_eV": -0.7}}, "shares_within_0.3_eV_of_the_valence_band_top_percent": {"Cl 3p": 64, "Tc 4d": 28, "Pb 6s": 7, "the rest": 1}, "shares_within_0.3_eV_of_the_conduction_band_bottom_percent": {"Tc 4d": 76, "Cl 3p": 20, "Pb 6p": 1, "the rest": 2}, "shares_of_the_highest_filled_state_percent": {"Cl 3p": 68, "Tc 4d": 21, "Pb 6s": 11, "the rest": 1}, "shares_of_the_lowest_empty_state_percent": {"Tc 4d": 76, "Cl 3p": 18, "Pb 6p": 2, "Pb 6s": 1, "the rest": 2}}, "ground_state": {"method": "r²SCAN+rVV10", "program": "our DFT code", "energy_above_hull_meV_per_atom": 65, "magnetic_order": "antiferromagnetic"}, "notes_on_the_results": {"notes": ["Part of Pb 6p lies far down, among the s bands, which pull its lower mark down to −14.5 eV, and can pull its centre too, which comes out at −4.56 eV, so neither is given as a value."]}, "run_times": {"this_property": ["Our DFT code, r²SCAN+rVV10 single point with density of states (24 atoms, 48 k-points, 392-point k-mesh for the density of states, spin-polarised): 4.9 min on 16 vCPUs (Intel Xeon)."]}}